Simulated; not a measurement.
{"step": "HfH(NH2)CpCl* → Hf(NH2)CpCl* + H*", "abbreviations": {"Cp": "cyclopentadienyl, C5H5"}, "face": "HfN(100)", "about": "Part of a network of reactions for the thermal atomic layer deposition of HfN on itself. The slab was cut from the crystal at rev-vdW-DF2's lattice (a = 4.529 Å), and is 6.9 Å thick, with its lowest 50% of atoms held and Hf and N outermost. In rev-vdW-DF2 it had the lowest surface energy of 6 endings with the film's own formula, of 6 low-index faces that aren't polar, each in its smallest cell. In rev-vdW-DF2's tests of this slab with Cl, CO and an adatom, a finer k-mesh than the energies' moved an energy of adsorption by up to 0.02 eV (1.1%), a wider cell (where the site was the same) by 0.01 eV (0.6%), and more held layers by 0.07 eV (3.0%), where the percentages are of those energies' mean size. Its low work function can bring the program's warning of density in the vacuum, but 7.5 Å more vacuum moved the energies of NH₃, NH₂ and Br by at most 0.001 eV (0.1% of their binding). Vibrations are taken on a rigid slab, so by the reduced mass the stretch of a bond to one of its N, other than H's, can be a quarter or more too low.", "method": "Plane-wave PAW DFT in our DFT code. rev-vdW-DF2 made the structures and vibrations, from starts that learned potentials proposed, and r²SCAN+rVV10, optB88-vdW and RPBE are single points on those structures. optB88-vdW is close kin to rev-vdW-DF2, so their agreement shows little, and RPBE has no dispersion, so it binds large fragments too weakly. A star marks what is adsorbed. Each fragment is alone in its cell on a clean face, where a film that grows is crowded and rough. Energies are electronic, with no zero-point energy unless they say so. The slab is Hf40N40, with its lowest 40 atoms held, in a cell of 1.03 nm² by 25 Å, with a dipole correction. Its k-mesh is 2×2 shifted for structures and 3×3 for energies, which are extrapolated from a Gaussian smearing of 0.2 eV. Each energy had a search for lower electronic states. rev-vdW-DF2's also tested for a magnet, and the other methods have spin only where it found one. Wavenumbers are with the slab held still, so by the reduced mass the stretch of a bond to one of its atoms is too low, by up to about half where that atom is much the lighter. Reactants and products are each at their lowest found, and apart, from runs that aren't among those timed here. Atoms count as bonded within 1.22 times the sum of their covalent radii plus 0.1 Å, and hollows of different stacking aren't told apart.", "search": "The learned potential PET-MAD began 18 scans and 40 guesses with the bonds half made, and refined the lowest, which it also tried at 24 other places. Another learned potential climbed from 32 copies of the lowest tops. DFT tried 2 of the lowest paths, and a lower one may exist. Moves between sites and conformers are taken to be faster than the step. One calculator jumped between all these structures, which is the likely cause of any warning on its trajectory's energy.", "known_errors": ["Against 15 barriers of small molecules on Ru, Rh, Ir and NiAl, derived from measurements (three are those of functionals that match molecular beams, one of them RPBE), the mean absolute error was 0.41 eV (46% of the mean size) in rev-vdW-DF2, 0.50 (55%) in r²SCAN+rVV10, 0.35 (39%) in optB88-vdW and 0.16 (18%) in RPBE. On average rev-vdW-DF2 put the 7 from the gas 0.56 eV (77%) too low, the 5 splittings on the surface 0.29 eV (31%) too low and the 3 recombinations 0.28 eV (22%) too high. In rev-vdW-DF2, 29 differences between them of over 0.2 eV (0.87 on average) were 58% off, and 86% had the right sign. So rev-vdW-DF2 missed our pass mark (0.2 eV and 25%, with differences under 50% off and 85% right in sign). RPBE met it. Trends between faces are barely tested. No measured case had a halogen, a precursor or a large ligand, or was on Mo or a silicide.", "In all 26 whole reactions that were checked against tabulated enthalpies (of metal halides, carbonyls and RuO₄), all four methods put the way from the gaseous precursor to the film too far uphill, by a mean 1.6 to 1.9 eV a molecule (47% to 57% of the mean size). Their spread doesn't show this error, and how it's shared among the steps is unknown.", "A random 162 steps were searched again on PET-MAD alone, about three times as hard and from another seed. In rev-vdW-DF2 its top was over 0.1 eV lower (about 14% of a typical barrier) in 24, and that much higher in 11. Only 10 of the lower ones were converged saddles that lead to the products, and those were at most 0.5 eV lower.", "As a test of the program alone, VASP made r²SCAN+rVV10 single points on the same structures for 1099 steps of smaller fragments without spin. Its barriers differed from our DFT code's by a mean 0.004 eV (0.6% of their mean size), and by at most 0.03."], "outcome": "The top is a saddle that was converged on DFT's forces, with a negative curvature along its mode. DFT relaxations from its two sides gave the structures before and after it. Those could stop at 0.05 eV/Å, so either may be a shelf and no true minimum.", "top_above_the_reactants_eV": {"rev-vdW-DF2": 0.98, "r²SCAN+rVV10": 1.01, "optB88-vdW": 0.97, "RPBE": 0.96, "range": "0.05 eV, 5% of their mean size (0.04 eV without RPBE)"}, "reaction_energy_eV": {"rev-vdW-DF2": 0.77, "r²SCAN+rVV10": 0.73, "optB88-vdW": 0.72, "RPBE": 0.61, "range": "0.16 eV, 23% of their mean size (0.05 eV without RPBE)", "signs": "agree"}, "rates": {"about": "By transition-state theory, at kT/h over the highest in free energy of the top and the two sides, with no tunnelling, diffusion or count of equivalent paths. Where two fragments meet, a constant is per site, and is to be multiplied by both coverages. The adsorbate's atoms vibrate harmonically on a rigid slab, with imaginary modes and those under 50 cm⁻¹ raised to that, which understates the entropy of what is loosely bound.", "°C": [200, 300, 400], "forward": {"rev-vdW-DF2_zero_point_change_to_the_top_eV": -0.09, "rev-vdW-DF2_prefactor_over_the_top_at_300_°C_per_s": "1.8e+13", "log10_rate_constant_per_s": {"rev-vdW-DF2": [3.7, 5.5, 6.7], "r²SCAN+rVV10": [3.4, 5.2, 6.4], "optB88-vdW": [3.8, 5.5, 6.7], "RPBE": [3.9, 5.6, 6.8], "range": [0.5, 0.4, 0.4], "range_without_RPBE": [0.4, 0.3, 0.3]}}, "backward": {"rev-vdW-DF2_zero_point_change_to_the_top_eV": -0.02, "rev-vdW-DF2_prefactor_over_the_top_at_300_°C_per_s": "3.9e+12", "log10_rate_constant_per_s": {"rev-vdW-DF2": [10.5, 10.9, 11.2], "r²SCAN+rVV10": [9.8, 10.3, 10.6], "optB88-vdW": [10.1, 10.6, 10.9], "RPBE": [9.1, 9.7, 10.1], "range": [1.4, 1.2, 1.1], "range_without_RPBE": [0.7, 0.6, 0.6]}}}, "in_rev-vdW-DF2": {"apart": {"HfH(NH2)CpCl*": "Hf to 4 Hf and 1 N; Cl to 1 Hf; H to 1 Hf; N to 1 Hf", "Hf(NH2)CpCl*": "Hf to 4 Hf and 1 N; Cl to 1 Hf; N to 1 Hf", "H*": "H to 1 Hf"}, "along_the_path": {"before": {"eV_against_the_top_on_the_structures_mesh": -0.99, "parting_Hf1–H13_Å": 1.99, "bonded": "Hf to 4 Hf and 1 N; Cl to 1 Hf; H to 1 Hf; N to 1 Hf"}, "top": {"eV_against_the_top_on_the_structures_mesh": 0.0, "parting_Hf1–H13_Å": 3.44, "bonded": "Hf to 4 Hf and 1 N; Cl to 1 Hf; H to 1 Hf; N to 1 Hf"}, "after": {"eV_against_the_top_on_the_structures_mesh": -0.36, "parting_Hf1–H13_Å": 4.93, "bonded": "Hf to 4 Hf and 1 N; Cl to 1 Hf; H to 1 Hf; N to 1 Hf"}}, "at_the_top": {"bonds_to_the_slab_Å": {"Hf1–N(s)": [2.23], "Hf1–Hf(s)": [3.15, 3.17, 3.23, 3.27], "Cl12–Hf(s)": [2.6], "H13–Hf(s)": [2.06], "N14–Hf(s)": [2.22]}, "own_bonds_Å": {"Hf1–C2": 2.46, "Hf1–C4": 2.44, "C2–C4": 1.44, "Hf1–C6": 2.49, "C4–C6": 1.43, "Hf1–C8": 2.52, "C6–C8": 1.42, "Hf1–C10": 2.49, "C2–C10": 1.42, "C8–C10": 1.42, "Hf1–Cl12": 2.53, "Hf1–N14": 2.23}, "bader_charge_e": -0.89, "bader_charges_e": {"Hf1": 1.68, "C2": -0.17, "C4": -0.26, "C6": -0.14, "C8": -0.14, "C10": -0.15, "Cl12": -0.73, "N14": -1.31}, "work_function_eV": {"clean": 2.87, "with_it": 2.95}, "d_band_centre_of_the_bonded_atoms_when_clean_eV": 1.44, "largest_move_of_a_slab_atom_Å": 0.21, "wavenumbers_cm-1": "197i 47 60 67 78 83 109 129 166 192 261 269 277 296 398 447 511 587 594 652 677 744 759 772 796 814 827 849 872 974 986 1036 1047 1076 1098 1229 1327 1351 1401 1409 1489 3032 3120 3124 3134 3146 3334 3432", "structure_Å": "Hf1 0.00 0.00 2.23; C2 0.84 -2.11 3.15; H3 1.60 -2.68 2.62; C4 -0.58 -2.26 2.96; H5 -1.08 -3.06 2.42; C6 -1.21 -1.38 3.90; H7 -2.28 -1.26 4.03; C8 -0.21 -0.70 4.63; H9 -0.37 0.06 5.40; C10 1.06 -1.15 4.16; H11 2.03 -0.79 4.49; Cl12 1.12 2.24 2.57; H13 3.36 -0.41 1.61; N14 -1.92 1.13 2.23; H15 -1.79 2.06 2.65; H16 -2.69 0.69 2.74; Hf(s) 2.12 -0.89 0.03; Hf(s) -1.00 -1.95 -0.04; Hf(s) 1.02 2.15 -0.02; Hf(s) -2.07 1.12 0.02; N(s) 0.00 0.13 -0.01"}}, "run_times": ["a search for a fragment's poses with the learned potential PET-MAD (96 atoms): 472 s on 16 vCPUs (Intel Xeon).", "a search for a step's saddles with the learned potential PET-MAD (96 atoms): 1,715 s on 16 vCPUs (Intel Xeon).", "rev-vdW-DF2 search for a saddle and its ends in our DFT code, with the learned potential PET-MAD choosing the steps, 2 runs (96 atoms): 678 to 920 s each on 16 vCPUs (AMD EPYC, Intel Xeon).", "rev-vdW-DF2 relaxation of a slab in our DFT code (80 atoms): 41 s on 16 vCPUs (AMD EPYC).", "rev-vdW-DF2 single point on a slab in our DFT code, with a search for lower electronic states, 3 runs (80 to 96 atoms): 50 to 641 s each on 16 vCPUs (AMD EPYC, Intel Xeon).", "r²SCAN+rVV10 single point on a slab in our DFT code, with a search for lower electronic states, 2 runs (80 to 96 atoms): 185 to 202 s each on 16 vCPUs (AMD EPYC).", "optB88-vdW single point on a slab in our DFT code, with a search for lower electronic states, 2 runs (80 to 96 atoms): 68 to 72 s each on 16 vCPUs (AMD EPYC).", "RPBE single point on a slab in our DFT code, with a search for lower electronic states, 2 runs (80 to 96 atoms): 60 to 121 s each on 16 vCPUs (AMD EPYC, Intel Xeon).", "searches for saddles and their ends with a learned potential, and not DFT (96 atoms): 11 s on one shared H100.", "rev-vdW-DF2 force constants of an adsorbate by finite differences in our DFT code, 3 runs (96 atoms): 972 to 2,625 s each on 16 vCPUs (Intel Xeon)."]}